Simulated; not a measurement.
{"formula": "MnRuGe4", "space_group": "I4/mcm", "property": "Mössbauer parameters", "of": {"nucleus": "99Ru"}, "method": {"name": "r²SCAN", "program": "dft", "known_error": "In our tests its isomer shifts missed 11 measured ones by 0.06 mm/s on average, of a range of 1.9."}, "notes": ["The parameters are for atoms at rest. Velocities are for the γ ray of 89.4 keV. The coupling is eQVzz, for the excited level's tabulated quadrupole moment Q of +231 mb (Stone, IAEA, INDC(NDS)-0833, 2021).", "The hyperfine field rests on the calculated magnetic order, leaves out its orbital and dipolar parts, which can be as large, and isn't given as a value. In our tests on two oxides, with parallel spins, it was 0.9 and 2.9 times the measured one.", "The isomer shift is against Ru metal, from the density at the nucleus by a straight line that is fitted to the measured shifts of 11 sites. Four of those are complex ions, which we calculated in salts of our own choice. We haven't compared this nucleus's calculated couplings with measured ones.", "The gradients are those of the magnetic state, whose order, uneven filling of the orbitals or slight distortion can give a site a gradient or an asymmetry that the structure's symmetry forbids.", "The remaining notes are on the crystal's structure and ground state.", "r²SCAN can give a metal moments that are too large, or that the real one lacks, and can choose the wrong order."], "values": {"sites": {"Ru": {"isomer_shift_mm_per_s": -0.37, "quadrupole_coupling_mm_per_s": -0.03, "Vzz_1e21_V_per_m2": -0.33, "asymmetry": 0, "Vzz_axis": "along c (towards a neighbouring Mn)", "contact_hyperfine_field_T": null}}}, "structure": {"cell": {"a": 6.093, "c": 10.413}, "sites": [["Mn", "4c", 0, 0, 0], ["Ru", "4a", 0, 0, 0.25], ["Ge", "16l", 0.1481, 0.6481, 0.1355]], "relaxed_in": "r²SCAN", "starting_structure": "a calculated one from the Alexandria database"}, "ground_state": {"method": "r²SCAN", "program": "dft", "energy_above_hull_meV_per_atom": 59, "magnetic_order": "antiferromagnetic"}, "notes_on_the_results": {"notes": ["At Ru the calculation gives a contact hyperfine field of zero.", "By Löwdin's projections, Ru's d orbitals hold 7.45 electrons, and dxy + dx²−y² − (dxz + dyz)/2 − dz² is −0.05, with z along the axis of Vzz. These counts move charge from anions to cations, so they compare only between sites with like neighbours, and to about 0.03 electron. A positive imbalance makes Vzz more positive, but uneven p orbitals, which aren't counted, often outweigh it."]}, "run_times": {"this_property": ["r²SCAN single point with electric field gradients, 2 runs (12 atoms, spin-polarised): 31 s (432 k-points) and 37 s (972 k-points) on 16 vCPUs.", "r²SCAN single point (12 atoms, 432 k-points, spin-polarised): 32 s on 16 vCPUs (Intel Xeon).", "Together these used 27 vCPU-minutes."]}}